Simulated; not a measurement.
{"formula": "Sr12Al14O33", "space_group": "I-4", "property": "second-order optical susceptibility", "method": {"name": "r²SCAN perturbation theory to third order, for the electrons at low frequency with the ions held", "program": "The DFT code for the response for the crystal's structure, with our own scripts for the figures over directions", "known_error": "In our tests on 17 crystals with gaps over 1.5 eV in r²SCAN, a main entry was typically 15% from the one measured with infrared light and at worst 3 times it, in NaNO₂, and small entries were far rougher."}, "notes": ["The response has local fields but no excitons, and keeps r²SCAN's own gap, which is about 1.9 eV on its k-mesh, though a mesh can miss the band edges.", "d is half of χ⁽²⁾, in Voigt's notation with x, y and z along a, b and c. Symmetry, and Kleinman's at low frequency, gives the entries that aren't listed, and all change sign in the inverted crystal.", "A powder's d is Kurtz and Perry's root mean square over orientations, which ignores phase matching. The largest d is a size, without its sign.", "Miller's ratio is the powder's d over the cube of the mean linear susceptibility.", "The remaining notes are on the crystal's structure and ground state.", "The gap in r²SCAN is typically 20 to 30% too narrow, by our tests."], "caution": "Some of these results are doubtful; see the notes after them.", "structure": {"cell": {"a": 12.345, "c": 12.265}, "sites": [["Sr", "4e", 0, 0, 0.3147], ["Sr", "4f", 0, 0.5, 0.5199], ["Sr", "8g", 0.1054, 0.2427, 0.1176], ["Sr", "8g", 0.1392, 0.7598, 0.6214], ["Al", "2a", 0, 0, 0], ["Al", "2c", 0, 0.5, 0.25], ["Al", "8g", 0.0127, 0.766, 0.8553], ["Al", "8g", 0.0187, 0.7299, 0.3889], ["Al", "8g", 0.1269, 0.2514, 0.6236], ["O", "2b", 0, 0, 0.5], ["O", "8g", 0.0366, 0.2044, 0.7231], ["O", "8g", 0.0415, 0.2977, 0.5182], ["O", "8g", 0.0412, 0.8902, 0.9193], ["O", "8g", 0.0513, 0.598, 0.34], ["O", "8g", 0.0701, 0.3182, 0.9314], ["O", "8g", 0.0631, 0.1957, 0.3035], ["O", "8g", 0.1439, 0.7114, 0.8285], ["O", "8g", 0.1511, 0.7805, 0.4169]], "relaxed_in": "r²SCAN", "starting_structure": "a calculated one from the Materials Project"}, "values": {"powder_d_pm_per_V": 0.21, "largest_d_with_pump_and_harmonic_polarised_alike_pm_per_V": 0.29, "light_polarised_for_that_d": "at θ = 55° from z and φ = 12° from x", "d_pm_per_V": {"d31": 0.23, "d14": 0.1}, "refractive_indices_for_light_polarised": {"across c": 1.641, "along c": 1.654}, "miller_ratio_pm_per_V": 0.043}, "ground_state": {"method": "r²SCAN", "program": "dft", "energy_above_hull_meV_per_atom": 18, "magnetic_order": "none"}, "notes_on_the_results": {"notes": ["A vibration at Γ is imaginary, at 35i cm⁻¹, so in r²SCAN the crystal would distort, unless zero-point motion or heat holds it. The values are for the structure as it stands.", "The structure was relaxed with older ones."]}, "run_times": {"this_property": ["r²SCAN DFPT Raman tensors and χ⁽²⁾ with their ground state (59 atoms, 3×3×3 k-mesh, further k-points of its own for the field's response): 20 min on 16 vCPUs (Intel Xeon)."]}}